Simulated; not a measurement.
{"formula": "BaRuIrB2", "space_group": "I-4m2", "property": "Mössbauer parameters", "of": {"nucleus": "193Ir"}, "method": {"name": "r²SCAN", "program": "dft", "known_error": "These runs use's own PAW data, which differ from the ground state's."}, "notes": ["Spin–orbit coupling is left out, which can move the gradients at and beside Ir. In our tests it moved some heavy elements' by next to nothing, and Bi's in Bi₂Se₃ by over half."], "values": {"sites": {"Ir": {"isomer_shift_mm_per_s": 0.61, "quadrupole_splitting_mm_per_s": 6.42, "Vzz_1e21_V_per_m2": 41.6, "asymmetry": 0, "Vzz_axis": "along c"}}}, "structure": {"cell": {"a": 4.006, "c": 11.219}, "sites": [["Ba", "2a", 0, 0, 0], ["Ru", "2c", 0, 0.5, 0.25], ["Ir", "2d", 0, 0.5, 0.75], ["B", "4e", 0, 0, 0.3063]], "relaxed_in": "r²SCAN", "starting_structure": "a calculated one from the Open Quantum Materials Database"}, "ground_state": {"method": "r²SCAN", "program": "dft", "energy_above_hull_meV_per_atom": 0, "magnetic_order": "none"}, "notes_on_the_results": {"notes": ["The parameters are for atoms at rest. Velocities are for the γ ray of 73 keV. The splitting has the sign of eQVzz, for the ground level's tabulated quadrupole moment Q of +751 mb (Stone, IAEA, INDC(NDS)-0833, 2021).", "By Löwdin's projections in the DFT code, Ir's d orbitals hold 7.83 electrons, and dxy + dx²−y² − (dxz + dyz)/2 − dz² is −0.39, with z along the axis of Vzz. These counts move charge from anions to cations, so they compare only between sites with like neighbours, and to about 0.03 electron. A positive imbalance makes Vzz more positive, but uneven p orbitals, which aren't counted, often outweigh it.", "The isomer shift is against Ir metal, from the density at the nucleus by a straight line that is fitted to the measured shifts of 7 sites. So few sites make the known error itself unsure, and five of them are complex ions, which we calculated in salts of our own choice."]}, "run_times": {"this_property": ["r²SCAN single point with electric field gradients (5 atoms, 4,608 k-points): 61 s on 4 vCPUs (Intel Xeon).", "r²SCAN single point with electric field gradients on a coarser k-mesh as a check (5 atoms, 2,048 k-points): 37 s on 4 vCPUs (Intel Xeon).", "r²SCAN single point (5 atoms, 972 k-points): 14 s on 4 vCPUs (AMD EPYC).", "Together these used 7.5 vCPU-minutes."]}}